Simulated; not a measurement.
{"formula": "TlBr", "space_group": "Pm-3m", "property": "sound speeds, the Debye temperature, and rough estimates of the thermal conductivity", "method": {"name": "Christoffel's equation for sound, starting from the crystal as relaxed in revPBE", "program": "dft", "run_in": "revPBE", "by_quantity": ["Debye temperature, longitudinal speed of sound, transverse speed of sound: revPBE, from the elastic constants"], "in_general": "The elastic constants, from strained cells in the ground state's own method, give the speeds and the Debye temperature. Cahill's model gives the conductivity of a glass, and Slack's formula a rough one for the crystal, with no scattering calculated and the anharmonicity guessed from Poisson's ratio. In our test on 51 measured crystals, with r²SCAN's elastic constants, Slack's was typically off by a factor of 2.6, either way. The ground state's own program gives the stresses. Our own scripts fit the elastic constants to them, and apply the published formulas."}, "values": {"longitudinal_sound_speed_of_a_polycrystal_in_km/s": 1.78, "shear_sound_speed_of_a_polycrystal_in_km/s": 0.85, "Debye_mean_of_the_sound_speeds_in_km/s": 0.88, "highest_sound_speed_in_any_direction_in_km/s": 2.14, "lowest_sound_speed_in_any_direction_in_km/s": 0.59, "acoustic_impedance_of_a_polycrystal_in_MRayl": 11.7, "Debye_temperature_from_the_elastic_constants_in_K": 80, "least_lattice_thermal_conductivity_at_300_K_by_Cahill's_model_in_W/(m_K)": 0.18, "lattice_thermal_conductivity_at_300_K_by_Slack's_formula_in_W/(m_K)": 0.3}, "structure": {"cell": {"a": 4.159}, "sites": [["Tl", "1a", 0, 0, 0], ["Br", "1b", 0.5, 0.5, 0.5]], "relaxed_in": "revPBE", "starting_structure": "a measured one from the Crystallography Open Database"}, "notes_on_the_results": {"notes": ["Sound, from the elastic constants by the DFT code's revPBE: in a polycrystal 1.78 km/s lengthwise and 0.85 in shear, from a bulk modulus of 14.4 GPa, a shear modulus of 4.7 GPa and a density of 6.56 g/cm³. Its acoustic impedance is 11.7 MRayl.", "The three waves' speeds in km/s are 2.14, 0.59 and 0.59 along a. Over all directions they range from 0.59 to 2.14.", "Debye temperature: 80 K, from a mean speed of 0.88 km/s, which is over the single crystal's directions and weights the slowest waves most.", "Cahill's model gives 0.18 W/(m K) at 300 K for the conductivity that its lattice would have as a glass, which is roughly the least that it could have.", "Slack's formula gives 0.32 W/(m K) at 300 K, for 2 atoms in the primitive cell and a Grüneisen parameter of 2.16, which is only guessed from Poisson's ratio, 0.35. No scattering of phonons was calculated."]}, "run_times": {"this_calculation": ["revPBE relaxation in a fixed cell for the elastic constants, 2 runs (2 atoms, 256 k-points, 1 step): 1 to 2 s each on 4 vCPUs (Intel Xeon)."]}}